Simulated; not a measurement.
{"formula": "Au2PtIn", "space_group": "I-4m2", "property": "orbital make-up of the electronic states", "method": {"name": "r²SCAN, with Löwdin's projections of the states", "program": "our DFT code", "known_error": "In our tests on 61 crystals, our DFT code and VASP agreed within 0.05 eV on a centre and 1 point on a share nine times in ten, but another choice of orbitals often changes a share by 10 to 60% of itself, and typically moves a centre by 0.1 eV, or by 0.3 for an early metal's d and 0.7 for a metal's p."}, "notes": ["Our DFT code projects the states on free atoms' orbitals, made orthogonal by Löwdin's method, and our own script averages over energy, so counts and shares are approximate.", "A shell's centre is the mean energy of the middle 80% of its filled states, over all its element's atoms, and its marks are the means around their 10% and 90% points. Its count includes its share of the bonds, so a formally empty shell has one too.", "Energies are from the Fermi level, and states are counted down to −12 eV, or −17 for In 5s and In 5p. A shell may have gaps between its marks, so its centre is a mean and needn't be a level. Weight in a distant band can pull a mark far out, and the centre too.", "Densities of states are of both spins, and are converged to about 5%, except beside narrow peaks and in dips. Those at the Fermi level are averaged over about 0.1 eV, so beside a steep edge they take in its tail.", "The rest of the states lies in shells that aren't named, such as most elements' outer s, or in no orbital, as between the atoms. Most metals' empty p shells aren't projected on, so their neighbours' counts and shares take in part of that weight.", "These states are calculated without spin–orbit coupling, which would split Au 5d, In 5p and Pt 5d."], "structure": {"cell": {"a": 4.084, "c": 8.394}, "sites": [["Au", "2a", 0, 0, 0], ["Au", "2c", 0, 0.5, 0.25], ["Pt", "2b", 0, 0, 0.5], ["In", "2d", 0, 0.5, 0.75]], "relaxed_in": "r²SCAN", "starting_structure": "a calculated one from the Alexandria database"}, "values": {"filled_shells": {"Au 5d": {"electrons_per_atom": 9.7, "centre_eV": -4.89, "lower_mark_eV": -6.4, "upper_mark_eV": -2.6}, "Pt 5d": {"electrons_per_atom": 9.2, "centre_eV": -2.99, "lower_mark_eV": -5.7, "upper_mark_eV": -1.6}, "In 5s": {"electrons_per_atom": 1.2, "centre_eV": -6.63, "lower_mark_eV": -9.4, "upper_mark_eV": -1.3}, "In 5p": {"electrons_per_atom": 2.3, "centre_eV": -4.56, "lower_mark_eV": -7.8, "upper_mark_eV": -0.8}}, "states_at_the_fermi_level_per_eV_per_atom": 0.31, "mean_states_per_eV_per_atom_in_ranges_from_the_fermi_level": {"−1.5 to 0 eV": 0.34, "−0.3 to 0 eV": 0.28, "0 to 0.3 eV": 0.37, "0 to 1.5 eV": 0.29}, "shares_at_the_fermi_level_percent": {"In 5p": 28, "Pt 5d": 21, "Au 5d": 15, "In 5s": 10, "the rest": 26}, "states_at_the_fermi_level_per_eV_per_atom_of_its_element": {"Au 5d": 0.094, "Pt 5d": 0.26, "In 5s": 0.12, "In 5p": 0.35}}, "ground_state": {"method": "r²SCAN", "program": "our DFT code", "energy_above_hull_meV_per_atom": 89, "magnetic_order": "none"}, "notes_on_the_results": {"notes": ["Within 1.5 eV of the Fermi level the density of states, per eV and atom and averaged over about 0.1 eV, is highest (0.57) at the lower end of that range. Within 1.5 eV of the Fermi level it is lowest (0.18) at +1.45 eV.", "The remaining notes are on the crystal's structure and ground state.", "The crystal's relaxation began in space group Imm2 with 4 atoms in the primitive cell, and ended within 0.03 Å of the higher symmetry of space group I-4m2."]}, "run_times": {"this_property": ["Our DFT code, r²SCAN single point with density of states (4 atoms, 10×10×10 k-mesh, 18×18×18 k-mesh for the density of states): 14 s on 16 vCPUs (AMD EPYC)."]}}